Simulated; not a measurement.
{"formula": "Na4NdPu3S8", "space_group": "R-3m", "property": "effective masses", "method": {"name": "r²SCAN without spin–orbit coupling or phonons, as the bare bands' conductivity masses, averaged over each edge's carriers at 300 K", "program": "Our DFT code and BoltzTraP2 26.3.1"}, "notes": ["A carrier's mass is the harmonic mean over directions.", "The distance to the next band is the least at one k-point, among the states within 0.1 eV of the edge.", "A density-of-states mass is that of one band with both spins which would hold as many carriers.", "Real 4f levels, which are left out, can lie within the gap, and then take the place of a band edge.", "Spin–orbit coupling splits a degenerate valence top, and can make the holes' density-of-states mass lighter.", "The moments are held in their order, which a real crystal may have lost at 300 K. Another order, even of nearly the same energy, can halve or double a heavy mass.", "Values are capped at 50 mₑ. A heavier mass is only rough, and the interpolation's noise can make it far too light.", "The calculated cell is nearly 4 copies of a smaller one. That folds the bands, so the next band can be the same one, brought from another wavevector.", "In reality an actinide's 5f bands are much changed by spin–orbit coupling and by correlation, which are left out, so the figures for any edge that is made of them are only a rough guide.", "The remaining notes are on the crystal's structure and ground state.", "Nd is calculated as trivalent, with its 4f electrons held in the core, so their moment and levels are left out. Its PAW file is pslibrary's, regenerated with an added f projector that was set by agreement with VASP.", "A partly filled 5f shell has several states in r²SCAN, and a calculation can end in one that is up to 0.1 eV per atom above the lowest, with another gap and another ranking of the magnetic orders.", "r²SCAN puts the filled 5f levels of plutonium too high and the empty ones too low, so the real gap may be much wider than r²SCAN's.", "With spin–orbit coupling a gap in r²SCAN is usually too narrow, so it needn't be nearer the real one than the gap without.", "The ground state's values with spin–orbit coupling are our DFT code's without it, plus the changes that VASP finds in r²SCAN, since our DFT code can't add it with our PAW files that hold 4f electrons in the core.", "r²SCAN can choose the wrong magnetic order, or give one to a crystal that really has none."], "caution": "Some of these results are doubtful; see the notes after them.", "structure": {"cell": {"a": 8.192, "c": 19.819}, "sites": [["Na", "3a", 0, 0, 0], ["Na", "9e", 0.5, 0, 0], ["Nd", "3b", 0, 0, 0.5], ["Pu", "9d", 0.5, 0, 0.5], ["S", "6c", 0, 0, 0.2436], ["S", "18h", 0.165, 0.835, 0.0891]], "relaxed_in": "r²SCAN", "starting_structure": "a calculated one from the Alexandria database"}, "values": {"electron_mass_mₑ": 8.4, "electron_masses_by_direction_mₑ": {"in the ab plane": 5.9, "along c": "over 50"}, "electron_density_of_states_mass_mₑ": 15, "effective_density_of_conduction_states_at_300_K_per_cm3": 1.5e+21, "distance_to_the_next_conduction_band_of_its_spin_eV": 0.0, "distance_to_the_conduction_bottom_of_the_other_spin_eV": 0.78, "hole_mass_mₑ": 45, "hole_masses_by_direction_mₑ": {"in the ab plane": 31, "along c": "over 50"}, "hole_density_of_states_mass_mₑ": 16, "effective_density_of_valence_states_at_300_K_per_cm3": 1.7e+21, "distance_to_the_next_valence_band_of_its_spin_eV": 0.0, "distance_to_the_valence_top_of_the_other_spin_eV": 1.71}, "ground_state": {"method": "r²SCAN", "program": "our DFT code", "energy_above_hull_meV_per_atom": 0, "magnetic_order_without_4f_moments": "ferromagnetic", "kind_of_order_is_decided_in_this_method": false}, "notes_on_the_results": {"notes": ["Electrons: 5.89 mₑ in the ab plane and 54 along c, with a harmonic mean of 8.37. Their density-of-states mass, that of one band with both spins which would hold as many carriers as all their valleys do, is 15.5 mₑ. At the edge's own wavevector, the next band of its spin lies 0.02 eV higher. Among the states within 0.1 eV of the edge, that vertical distance falls to zero. The other spin's edge lies about 0.78 eV higher.", "Holes: 31.2 mₑ in the ab plane and 490 along c, with a harmonic mean of 45.3. Their density-of-states mass, that of one band with both spins which would hold as many carriers as all their valleys do, is 16.5 mₑ. Two bands of one spin meet at the edge, to within 5 meV. The other spin's edge lies about 1.71 eV lower.", "The gap of these bands, 0.81 eV, is well under HSE06's, 2.31, so their edges may be other states than the real ones, or have other shapes.", "The remaining notes are on the crystal's structure and ground state.", "The ground state's moments on plutonium are the spins alone, without the orbital moments that spin–orbit coupling brings. The real moments on plutonium, and their order, may be quite different, or they may vanish.", "The magnetic order is undecided, since the lowest states are too close to rank with confidence.", "The ground state's band edges weren't searched for again with spin–orbit coupling, so its gap with that may be too wide."], "on_the_method": {"known_error": "We have no test on magnets or on bands as narrow as its electrons' and holes', whose masses depend strongly on the functional, and whose real carriers often hop as small polarons."}}, "run_times": {"this_property": ["Our DFT code, r²SCAN single point with band energies, 6 runs (16 atoms, 128 k-points, spin-polarised): from 32 s (bands at 19 k-points) to 6.7 min (bands at 320 k-points) on 16 vCPUs (Intel Xeon), summing to 14 min.", "BoltzTraP2, band interpolation and Boltzmann transport (16 atoms, 16 bands, 374 irreducible k-points): 6 s on 4 vCPUs (Intel Xeon).", "Together these used 3.6 vCPU-hours."]}}